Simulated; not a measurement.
{"formula": "TiSe", "space_group": "Pnma", "property": "relaxed structure and formation energy", "method": {"name": "r²SCAN", "program": "dft", "known_error": "On compounds other than oxides and halides in our tests, it missed measured formation enthalpies by 0.06 eV per atom and volumes by 1.6% on average. Its competing phases and elements may have used any of our builds. Put on one zero, their energies agreed within 0.13 meV per atom in nine of ten, but about one magnetic run in fifty ended in another state."}, "notes": ["A learned potential took the relaxation's first steps, and DFT finished it. No distortion of lower symmetry was looked for, except any that an order of spins or orbitals brings, so the crystal may be unstable against one.", "The hull is built from a list of measured and predicted phases of these elements, in the same method. Most of those were relaxed by a learned potential and then loosely by DFT, which in a few left the potential's cell as it was.", "In our tests the cohesive energies of 22 transition metals missed by 0.4 eV per atom on average, and a compound carries its elements' errors in proportion.", "The states at the Fermi level are averaged over about 0.1 eV.", "The formation energy is relative to ω-Ti (lower in r²SCAN than its usual form) and trigonal Se.", "A real form can lie above another if it is made at high pressure or temperature. DFT can also misrank two forms, as r²SCAN puts rutile above anatase, and hcp Co above bcc."], "caution": "Some of these results are doubtful; see the notes after them.", "structure": {"cell": {"a": 6.464, "b": 3.492, "c": 6.232}, "sites": [["Ti", "4c", 0.0057, 0.25, 0.192], ["Se", "4c", 0.217, 0.25, 0.5832]], "relaxed_in": "r²SCAN", "before_relaxation": {"source": "a measured one from the Crystallography Open Database", "space_group": "Pnma", "cell": {"a": 6.462, "b": 3.494, "c": 6.222}, "sites": [["Ti", "4c", 0.01, 0.25, 0.19], ["Se", "4c", 0.22, 0.25, 0.58]]}}, "values": {"formation_energy_eV_per_atom": -1.268, "energy_above_hull_meV_per_atom": 13, "cohesive_energy_eV_per_atom": 4.87, "band_gap_eV": 0.0, "states_at_fermi_level_per_eV_per_atom": 0.25, "unenhanced_sommerfeld_coefficient_mJ_per_K2_per_mol_of_atoms": 0.59, "density_g_per_cm3": 5.99, "volume_Å3_per_atom": 17.58, "magnetic_order": "antiferromagnetic", "kind_of_order_is_decided_in_this_method": true, "net_moment_μB_per_formula_unit": 0.0, "dimensions_of_bonding": 3, "is_polar": false, "nearest_neighbours_Å": {"Ti–Se": 2.53}, "neighbours": {"Ti": "6 Se at 2.53 to 2.79 Å and 6 Ti (2 at 2.96, 2 at 3.31 and 2 at 3.49 Å) [TiSe₆ octahedron, uneven bonds, angles 79 to 109°]", "Se": "6 Ti at 2.53 to 2.79 Å"}, "lowest_mixture_of_other_formulas": [{"formula": "Ti5Se4", "space_group": "I4/m", "share_of_atoms": 0.562, "formation_energy_eV_per_atom": -1.177, "structure_is_from": "the Materials Project"}, {"formula": "Ti3Se4", "space_group": "P6_3/m", "share_of_atoms": 0.438, "formation_energy_eV_per_atom": -1.366, "structure_is_from": "the Materials Project"}], "energy_above_that_mixture_meV_per_atom": -8}, "measured": ["Measured at an unlisted temperature: a = 6.462 Å, b = 3.494 Å and c = 6.222 Å (Acta Chemica Scandinavica 15, 1949, 1961; COD 1538229). The relaxed volume is 0.1% larger. In the measured cell, the relaxed fractional coordinates put every atom within 0.03 Å of its measured place.", "Measured on TiSe (phase not stated): formation enthalpy -222 kJ/mol (298.15 K, provisional value, uncertainty 42 kJ/mol, phase homogeneity range uncertain, calorimetry).", "Measured: volume 17.56 Å³/atom (diffraction)."], "notes_on_the_results": {"notes": ["Through its 6 Se, Ti shares faces with 2 Ti, edges with 6 Ti, and corners with 12 Ti (Ti–Se–Ti 124 to 139°).", "The crystal lies 13 meV per atom above another structure of this formula, one built by analogy with a form of TiS, in space group P-6m2. That structure has a formation energy of −1.281 eV per atom and 17.1 Å³ per atom, and is listed with 2 atoms in its primitive cell. On its own mesh of k-points, that structure's gap is zero in r²SCAN.", "The relaxed crystal is itself among the listed phases, one from the Materials Project, and the Materials Project or the COD lists a sample in its space group.", "DFT often gives a metal weak moments that the real one lacks, so this one's may not be real.", "It has no gap, as the valence and conduction bands overlap, by at least 0.44 eV."]}, "run_times": {"relaxation_and_ground_state": ["r²SCAN single point, 18 runs: from 4 s (8 atoms, 224 k-points, light settings) to 76 s (16 atoms, 112 k-points, spin-polarised, light settings) on 4 vCPUs, summing to 9.2 min.", "r²SCAN single point, 3 runs (16 atoms, spin-polarised, light settings): from 8 s (108 k-points) to 20 s (5×5×5 k-mesh) on 16 vCPUs (AMD EPYC), summing to 45 s.", "r²SCAN relaxation, 2 runs (8 atoms, spin-polarised): 15 s (270 k-points, 6 steps) and 31 s (648 k-points, 4 steps) on 16 vCPUs (AMD EPYC).", "r²SCAN single point with band energies (8 atoms, 648 k-points, bands at 435 k-points, spin-polarised): 4 s on one H100 GPU.", "r²SCAN single point with band energies, 2 runs (8 atoms, 648 k-points, spin-polarised): 34 s (bands at 39 k-points) and 41 s (bands at 24 k-points) on 4 vCPUs.", "Together these used 66 vCPU-minutes and 4 s of an H100."]}}